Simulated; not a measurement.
{"molecule": "VCl3(NHtBu)", "what": "How (tert-butylamido)trichlorovanadium ionises, takes up an electron and breaks into ions, in the gas", "formula": "C4H10Cl3NV", "ligands": {"NHtBu": "tert-butylamido"}, "about": "Each species is calculated as one molecule in vacuum, in its lowest form found. Molecules are chosen to fill series, and some have never been made.", "series": ["The ions of MCl3(NHtBu), in the gas", "The ions of VCl3X, in the gas", "Ions by the loss of Cl from MCl3(NHtBu), in the gas", "Ions by the loss of Cl from VCl3X, in the gas", "Ions by the loss of NHtBu from MCl3(NHtBu), in the gas", "Ions by the loss of X from VCl3X, in the gas"], "method": {"program": "PySCF 2.15.1, with density fitting. Our own code converges most of its orbitals, by direct minimisation, moves the atoms, and does some of its sums in a faster order.", "structures": "Relaxed in ωB97X-D3(BJ) and def2-TZVP (def2-SVP on C and H past 12 atoms), with core potentials beyond Kr, and with diffuse s and p functions for an anion. Differences of its forces gave the harmonic vibrations. Hirshfeld's charges and spins rest on spherical, spin-restricted Hartree–Fock atoms in their ground configurations, with fractional fillings.", "search": "A neutral's shapes, conformers and spins were searched with the learned potential OrbMol-v2, and then with DFT. Each ion was relaxed in its likely spins, first in def2-SVP, from the neutral's structure, from forms that the potential proposed and, with up to 8 atoms, from stretched and bent ones. It's the lowest form that any start reached, even if its bonds changed. Other isomers weren't searched for, and may lie lower.", "energies": "Differences of single points on those structures, with all electrons and scalar relativity (X2C), in x2c-TZVPPall with diffuse s, p and d functions (on H, x2c-TZVPall with a diffuse s). Each electronic state is the lowest found in ωB97X-D3(BJ), and the other methods start from it. Open shells are unrestricted, and so is a singlet where that was found to lower it. The main method is ωB97M-V, whose VV10 term is added after convergence, and B2GP-PLYP is a double hybrid. Each species has the spin that is lowest in ωB97M-V, unless all three other functionals put another lower. PBE0, and r²SCAN more so, tend to spread a hole or an extra electron too widely, which makes such ions too stable. An anion counts only if it holds its electron, in ωB97M-V and at its own structure, since the energy of one that doesn't depends on the basis.", "shared_terms": "Every method's value includes the same spin–orbit shift, from two-component X2C with Boettger's screening, in a split-valence basis, with 30% exact and 70% non-collinear Slater exchange, whose spin part is scaled where a transition metal's spin would otherwise change. In tests that scaling itself lowered a state by up to 0.14 eV (2% of an ionisation energy), and which states had it isn't recorded. The shift can also miss much of a degenerate level's lowering, which matters most in small radicals of heavy metals. Adiabatic values and thresholds are for 0 K, with the same unscaled zero-point energies. Vertical ones have none. An affinity is positive where the anion lies below the neutral.", "neutrals_whose_search_was_refined_in_PBE0-D3(BJ)_in_dft": ["VCl3(NHtBu)", "VCl3", "NHtBu"]}, "checks_against_measurements": ["On 24 measured vertical ionisation energies of transition metals' compounds (d⁰ and d¹⁰ halides and oxides, metallocenes and two carbonyls), ωB97M-V is off by a mean of 0.22 eV (2.3%), which passes the limit of 5% that was set beforehand, as do its trends. It had no case like this one, so this counts as unchecked.", "On 23 measured adiabatic ionisation energies of transition metals' compounds (small oxides, carbonyls, Cp compounds and three monofluorides), ωB97M-V is off by a mean of 0.22 eV (2.9%), which passes the limit of 5% that was set beforehand, as do its trends. It had no case like this one, so this counts as unchecked.", "On 36 measured adiabatic electron affinities of transition metals' compounds (mostly oxides and carbonyls, with only two halides), ωB97M-V is off by a mean of 0.20 eV (9.8%), which passes the limit of 12% that was set beforehand, as do its trends. It had no case like this one, so this counts as unchecked.", "On 14 measured vertical detachment energies (two thirds of them of metal halides' closed-shell anions), ωB97M-V is off by a mean of 0.13 eV (2.7%), but that is too few to judge. It gave no value for 1 more. Its mean signed error is -2.0%, and its largest is 0.22 eV. Its differences between related molecules are 17% off, and 5 of the 5 that are clearly not zero have the right sign. The other methods' mean errors are PBE0-D3(BJ) 11.1% on 14, r²SCAN-D4 15.0% on 14, B2GP-PLYP-D3(BJ) 5.4% on 14, CCSD(T) 1.2% on 14.", "On 16 measured thresholds of dissociative ionisation (of halomethanes, three hydrides and three carbonyls), ωB97M-V is off by a mean of 0.25 eV (2.1%), which passes the limit of 3% that was set beforehand, as do its trends. It had no case like this one, so this counts as unchecked.", "Vertical affinities and the other thresholds have no check of their own."], "check_of_the_search": "120 of these molecules, of up to 25 atoms, were drawn at random and calculated again from other starts, with twice the search. Of 63 main-group ones, 59 kept their ionisation energies and adiabatic affinity within 0.05 eV (about 0.5% of an ionisation energy), and in 1 a value changed by over 0.2 eV or only one search found the ion. Of 57 with a transition metal, 54 kept their ionisation energies and adiabatic affinity within 0.05 eV (about 0.5% of an ionisation energy), and in none a value changed by over 0.2 eV or only one search found the ion.", "check_in_a_second_code": "Psi4 1.11 repeated ωB97M-V's single points for 56 small molecules drawn at random, from its own first guess and with no search for the electronic state. Of 99 adiabatic ionisation energies and affinities, 88 agree within 0.02 eV (about 0.2% of an ionisation energy, or 1% of an affinity), and 9 differ by over 0.1 eV. In 8 of those Psi4's total energies are the higher, as they would be if it stopped in a higher state. The median difference is 0.3 meV. ", "doubts": ["Some of these results are doubtful; see the notes after them."], "ionisation": {"vertical_ionisation_energy": {"eV": {"ωB97M-V": 8.87, "PBE0-D3(BJ)": 8.6, "r²SCAN-D4": 8.05, "B2GP-PLYP-D3(BJ)": 6.81}, "agreement": "They agree on its sign, and span 2.06 eV (23% of ωB97M-V's).", "of_which_eV": {"spin–orbit": 0.0}}, "adiabatic_ionisation_energy": {"eV": {"ωB97M-V": 8.59, "PBE0-D3(BJ)": 8.36, "r²SCAN-D4": 7.9, "B2GP-PLYP-D3(BJ)": 6.76}, "agreement": "They agree on its sign, and span 1.83 eV (21% of ωB97M-V's).", "of_which_eV": {"zero-point": 0.01, "spin–orbit": 0.0}}, "the_ion's_relaxation_from_the_neutral's_structure_in_ωB97M-V_eV": -0.29, "the_orbital_that_is_emptied_in_ωB97M-V": {"percent_on": {"V 3d": 76, "Cl 3p": 18}, "rms_radius_Å": 1.3, "without_that_electron_it_is_a": "singlet"}}, "attachment": {"vertical_electron_affinity": {"eV": {"ωB97M-V": 2.66, "PBE0-D3(BJ)": 2.43, "r²SCAN-D4": 2.08, "B2GP-PLYP-D3(BJ)": 2.93}, "agreement": "They agree on its sign, and span 0.85 eV (32% of ωB97M-V's).", "of_which_eV": {"spin–orbit": 0.0}}, "adiabatic_electron_affinity": {"eV": {"ωB97M-V": 3.25, "PBE0-D3(BJ)": 2.95, "r²SCAN-D4": 2.61, "B2GP-PLYP-D3(BJ)": 3.48}, "agreement": "They agree on its sign, and span 0.87 eV (27% of ωB97M-V's).", "of_which_eV": {"zero-point": 0.05, "spin–orbit": 0.0}}, "anion's_vertical_detachment_energy": {"eV": {"ωB97M-V": 3.67, "PBE0-D3(BJ)": 3.36, "r²SCAN-D4": 2.93, "B2GP-PLYP-D3(BJ)": 4.09}, "agreement": "They agree on its sign, and span 1.16 eV (32% of ωB97M-V's).", "of_which_eV": {"spin–orbit": 0.0}}, "the_ion's_relaxation_from_the_neutral's_structure_in_ωB97M-V_eV": -0.53, "the_extra_electron's_orbital_in_the_relaxed_anion_in_ωB97M-V": {"percent_on": {"V 3d": 65, "Cl 3p": 16, "N 2p": 14}, "rms_radius_Å": 1.5, "without_that_electron_it_is_a": "doublet"}}, "breaking": {"a_threshold_is": "The least energy that an electron has to bring, for two parts at rest in their lowest forms. An ion can appear later than that, since no barrier or rate of breaking is calculated, and attachment happens only at the molecule's resonances, which aren't calculated either. A negative threshold means that the step gives out energy. To break a bond into neutrals or an ion pair, an electron usually has to excite the molecule first, which can take several eV more than the energy given. Only the breaks that are listed were calculated, and another, such as one within a ligand or the loss of H2 or HX, may need less.", "breaks": [{"parts": [{"species": "VCl2(NHtBu)", "name": "(tert-butylamido)dichlorovanadium", "spins": {"VCl2(NHtBu)": "triplet", "VCl2(NHtBu)⁺": "doublet", "VCl2(NHtBu)⁻": "quartet"}, "in_ωB97M-V_eV": {"adiabatic ionisation energy": 8.13, "adiabatic electron affinity, to VCl2(NHtBu)⁻ (rearranged)": 1.95}, "notes": ["VCl2(NHtBu) has 1 further V–C contact at a bonding distance (2.51 Å).", "VCl2(NHtBu)⁻ has 1 stretched or broken V–C bond (3.21 Å)."]}, {"species": "Cl", "name": "chlorine atom", "spins": {"Cl": "doublet", "Cl⁺": "triplet", "Cl⁻": "singlet"}, "in_ωB97M-V_eV": {"adiabatic ionisation energy": 12.99, "adiabatic electron affinity": 3.59}}], "thresholds": [{"bond dissociation energy at 0 K": "VCl3(NHtBu) → VCl2(NHtBu) + Cl", "eV": {"ωB97M-V": 3.13, "PBE0-D3(BJ)": 3.33, "r²SCAN-D4": 3.75, "B2GP-PLYP-D3(BJ)": 2.84}, "agreement": "They agree on its sign, and span 0.91 eV (29% of ωB97M-V's).", "of_which_eV": {"zero-point": -0.06, "spin–orbit": -0.04}}, {"dissociative ionisation": "e⁻ + VCl3(NHtBu) → VCl2(NHtBu)⁺ + Cl + 2 e⁻", "eV": {"ωB97M-V": 11.26, "PBE0-D3(BJ)": 11.19, "r²SCAN-D4": 11.26, "B2GP-PLYP-D3(BJ)": 11.19}, "agreement": "They agree on its sign, and span 0.07 eV (1% of ωB97M-V's).", "of_which_eV": {"zero-point": -0.05, "spin–orbit": -0.04}, "dissociation_energy_of_VCl3(NHtBu)⁺_into_these_in_ωB97M-V_eV": 2.67}, {"dissociative ionisation": "e⁻ + VCl3(NHtBu) → VCl2(NHtBu) + Cl⁺ + 2 e⁻", "eV": {"ωB97M-V": 16.12, "PBE0-D3(BJ)": 16.31, "r²SCAN-D4": 16.78, "B2GP-PLYP-D3(BJ)": 15.73}, "agreement": "They agree on its sign, and span 1.05 eV (7% of ωB97M-V's).", "of_which_eV": {"zero-point": -0.06, "spin–orbit": -0.01}, "dissociation_energy_of_VCl3(NHtBu)⁺_into_these_in_ωB97M-V_eV": 7.53}, {"dissociative attachment": "e⁻ + VCl3(NHtBu) → VCl2(NHtBu)⁻ (rearranged) + Cl", "eV": {"ωB97M-V": 1.18, "PBE0-D3(BJ)": 1.49, "r²SCAN-D4": 2.09, "B2GP-PLYP-D3(BJ)": 1.05}, "agreement": "They agree on its sign, and span 1.04 eV (88% of ωB97M-V's).", "of_which_eV": {"zero-point": -0.11, "spin–orbit": -0.04}, "dissociation_energy_of_VCl3(NHtBu)⁻_into_these_in_ωB97M-V_eV": 4.43}, {"dissociative attachment": "e⁻ + VCl3(NHtBu) → VCl2(NHtBu) + Cl⁻", "eV": {"ωB97M-V": -0.45, "PBE0-D3(BJ)": -0.19, "r²SCAN-D4": 0.18, "B2GP-PLYP-D3(BJ)": -0.67}, "agreement": "They disagree on its sign, and span 0.85 eV (189% of ωB97M-V's).", "of_which_eV": {"zero-point": -0.06, "spin–orbit": 0.0}, "dissociation_energy_of_VCl3(NHtBu)⁻_into_these_in_ωB97M-V_eV": 2.79}, {"ion pair": "e⁻ + VCl3(NHtBu) → VCl2(NHtBu)⁺ + Cl⁻ + e⁻", "eV": {"ωB97M-V": 7.67, "PBE0-D3(BJ)": 7.67, "r²SCAN-D4": 7.69, "B2GP-PLYP-D3(BJ)": 7.68}, "agreement": "They agree on its sign, and span 0.02 eV (0% of ωB97M-V's).", "of_which_eV": {"zero-point": -0.05, "spin–orbit": 0.0}}]}, {"parts": [{"species": "VCl3", "name": "vanadium trichloride", "spins": {"VCl3": "triplet"}, "notes": ["Its ions weren't calculated here."]}, {"species": "NHtBu", "name": "tert-butylaminyl radical", "spins": {"NHtBu": "doublet", "NHtBu⁺": "singlet", "NHtBu⁻": "singlet"}, "in_ωB97M-V_eV": {"adiabatic ionisation energy, to NHtBu⁺ (rearranged)": 4.91, "adiabatic electron affinity": 0.74}, "notes": ["NHtBu⁺ has 1 stretched or broken C–C bond (2.46 Å) and 1 new C–N contact at a bonding distance (1.47 Å).", "In the search's def2-SVP, the lowest form with the neutral's bonds is a triplet 4.4 eV higher, which may not be a minimum."]}], "thresholds": [{"bond dissociation energy at 0 K": "VCl3(NHtBu) → VCl3 + NHtBu", "eV": {"ωB97M-V": 2.76, "PBE0-D3(BJ)": 2.87, "r²SCAN-D4": 3.13, "B2GP-PLYP-D3(BJ)": 2.54}, "agreement": "They agree on its sign, and span 0.59 eV (21% of ωB97M-V's).", "of_which_eV": {"zero-point": -0.13, "spin–orbit": 0.0}}, {"dissociative ionisation": "e⁻ + VCl3(NHtBu) → VCl3 + NHtBu⁺ (rearranged) + 2 e⁻", "eV": {"ωB97M-V": 7.67, "PBE0-D3(BJ)": 7.81, "r²SCAN-D4": 8.17, "B2GP-PLYP-D3(BJ)": 7.45}, "agreement": "They agree on its sign, and span 0.72 eV (9% of ωB97M-V's).", "of_which_eV": {"zero-point": -0.02, "spin–orbit": 0.0}, "dissociation_energy_of_VCl3(NHtBu)⁺_into_these_in_ωB97M-V_eV": -0.92}, {"dissociative attachment": "e⁻ + VCl3(NHtBu) → VCl3 + NHtBu⁻", "eV": {"ωB97M-V": 2.02, "PBE0-D3(BJ)": 2.26, "r²SCAN-D4": 2.5, "B2GP-PLYP-D3(BJ)": 1.81}, "agreement": "They agree on its sign, and span 0.69 eV (34% of ωB97M-V's).", "of_which_eV": {"zero-point": -0.18, "spin–orbit": 0.0}, "dissociation_energy_of_VCl3(NHtBu)⁻_into_these_in_ωB97M-V_eV": 5.27}]}], "notes": ["Some or all of the channels that give an ion of VCl3 are missing here, and they may need much less than those given.", "In ωB97M-V the form found of VCl3(NHtBu)⁺ lies 0.92 eV above VCl3 and NHtBu⁺ (rearranged), so it's at best metastable, and a loose complex of those would be lower."]}, "structures": [{"species": "VCl3(NHtBu)", "spin": "doublet", "⟨S²⟩_in_ωB97M-V": 0.78, "in_ωB97X-D3(BJ)": {"parts": [{"part": "V", "count": 1, "Hirshfeld_charge_e": 0.36, "Hirshfeld_spin": 1.02}, {"part": "Cl", "count": 1, "distances_Å": {"V–Cl": 2.15}, "Hirshfeld_charge_e": -0.15, "Hirshfeld_spin": 0.03}, {"part": "Cl", "count": 2, "distances_Å": {"V–Cl": 2.162}, "Hirshfeld_charge_e": -0.16, "Hirshfeld_spin": 0.01}, {"part": "NHtBu", "count": 1, "distances_Å": {"V–N": 1.772}, "Hirshfeld_charge_e": 0.1, "Hirshfeld_spin": -0.07}], "angles_degrees": {"Cl–V–Cl": [110, 117], "Cl–V–N": [103, 107, 109]}, "zero_point_energy_eV": 3.904, "atoms_Å": "V 0.000 0.000 0.000; Cl -1.688 -0.204 -1.316; Cl -0.133 -1.444 1.603; Cl 1.829 0.002 -1.149; C 1.856 1.661 2.013; C 0.501 2.330 1.776; C 0.697 3.771 1.289; C -0.348 2.292 3.054; N -0.236 1.597 0.729; H 2.394 2.191 2.813; H 2.475 1.688 1.104; H 1.736 0.614 2.327; H 1.277 3.787 0.354; H -0.272 4.263 1.108; H 1.238 4.359 2.046; H 0.157 2.839 3.865; H -0.507 1.252 3.376; H -1.332 2.758 2.887; H -1.087 2.079 0.442"}}, {"species": "VCl3(NHtBu)⁺", "spin": "singlet", "spins_relaxed": ["singlet", "triplet"], "electronic_energies_of_other_low_spins_over_this_one_eV": {"triplet": {"ωB97M-V": 0.55, "PBE0-D3(BJ)": 0.62, "r²SCAN-D4": 0.97, "B2GP-PLYP-D3(BJ)": 1.61}}, "starts_relaxed": {"by the learned potential": 48, "by DFT": 4}, "in_ωB97X-D3(BJ)": {"parts": [{"part": "V", "count": 1, "Hirshfeld_charge_e": 0.47}, {"part": "Cl", "count": 1, "distances_Å": {"V–Cl": 2.062}, "Hirshfeld_charge_e": 0.08}, {"part": "Cl", "count": 2, "distances_Å": {"V–Cl": 2.082}, "Hirshfeld_charge_e": 0.04}, {"part": "NHtBu", "count": 1, "distances_Å": {"V–N": 1.724}, "Hirshfeld_charge_e": 0.38}], "angles_degrees": {"Cl–V–Cl": [109, 111], "Cl–V–N": [107, 109]}, "zero_point_energy_eV": 3.912, "atoms_Å": "V 0.000 0.000 0.000; Cl -1.617 -0.631 -1.112; Cl -0.152 -0.641 1.975; Cl 1.789 -0.691 -0.806; C 2.167 2.145 1.182; C 0.850 2.763 0.722; C 1.086 3.871 -0.309; C 0.009 3.251 1.906; N 0.011 1.724 0.027; H 2.745 2.912 1.716; H 2.771 1.801 0.331; H 2.009 1.310 1.881; H 1.635 3.492 -1.183; H 0.138 4.320 -0.645; H 1.687 4.668 0.155; H 0.562 4.043 2.432; H -0.186 2.437 2.620; H -0.952 3.673 1.573; H -0.784 2.138 -0.471"}}, {"species": "VCl3(NHtBu)⁻", "spin": "triplet", "⟨S²⟩_in_ωB97M-V": 2.01, "spins_relaxed": ["singlet", "triplet"], "electronic_energies_of_other_low_spins_over_this_one_eV": {"singlet": {"ωB97M-V": 0.52, "PBE0-D3(BJ)": 0.52, "r²SCAN-D4": 0.61, "B2GP-PLYP-D3(BJ)": 0.57, "note": "This is a mixture of spins (⟨S²⟩ is 0.99 in ωB97M-V), so the pure singlet's gap may differ much. It's probably about twice as large."}}, "starts_relaxed": {"by the learned potential": 28, "by DFT": 3}, "in_ωB97X-D3(BJ)": {"parts": [{"part": "V", "count": 1, "Hirshfeld_charge_e": 0.26, "Hirshfeld_spin": 1.83}, {"part": "Cl", "count": 1, "distances_Å": {"V–Cl": 2.289}, "Hirshfeld_charge_e": -0.36, "Hirshfeld_spin": 0.07}, {"part": "Cl", "count": 2, "distances_Å": {"V–Cl": 2.278}, "Hirshfeld_charge_e": -0.33, "Hirshfeld_spin": 0.04}, {"part": "NHtBu", "count": 1, "distances_Å": {"V–N": 1.857}, "Hirshfeld_charge_e": -0.22, "Hirshfeld_spin": 0.02}], "angles_degrees": {"Cl–V–Cl": [108, 109, 113], "Cl–V–N": [99, 112, 114]}, "zero_point_energy_eV": 3.856, "atoms_Å": "V 0.000 0.000 0.000; Cl -1.854 -0.193 -1.329; Cl -0.076 -1.636 1.583; Cl 1.857 -0.109 -1.312; C 1.733 1.710 2.014; C 0.387 2.405 1.774; C 0.628 3.856 1.328; C -0.441 2.385 3.072; N -0.319 1.679 0.726; H 2.308 2.227 2.800; H 2.331 1.698 1.089; H 1.579 0.667 2.335; H 1.218 3.871 0.398; H -0.331 4.365 1.132; H 1.168 4.432 2.101; H 0.074 2.919 3.891; H -0.619 1.344 3.381; H -1.421 2.866 2.910; H -1.187 2.123 0.449"}}], "notes_on_the_results": {"doubts": ["The double hybrid lies 1.24 eV outside the other functionals' range for the vertical ionisation energy (and over 0.6 eV for the adiabatic ionisation energy). Either side may be wrong, as where one determinant describes a species badly.", "In the reference determinant of B2GP-PLYP-D3(BJ), VCl3(NHtBu) is a mixture of spins (⟨S²⟩ is 1.34, against 0.75 for a pure doublet), which makes B2GP-PLYP-D3(BJ) less sure.", "In the reference determinant of B2GP-PLYP-D3(BJ), VCl2(NHtBu)⁺ is a mixture of spins (⟨S²⟩ is 1.33, against 0.75 for a pure doublet), which makes B2GP-PLYP-D3(BJ) less sure.", "In the reference determinant of B2GP-PLYP-D3(BJ), VCl3(NHtBu) at the anion's structure is a mixture of spins (⟨S²⟩ is 1.61, against 0.75 for a pure doublet), which makes B2GP-PLYP-D3(BJ) less sure.", "In B2GP-PLYP-D3(BJ), VCl3(NHtBu) at the anion's structure slid away from the electronic state that it started in."]}, "run_times": ["ωB97X-D3(BJ) relaxations of a neutral species, with its vibrations, and its single points in four functionals and with spin–orbit coupling, and its ions at that structure, its Hartree–Fock orbitals and its dipole in small fields, in PySCF, 2 runs (18 to 19 atoms): 2,828 to 6,051 s each on 8 vCPUs (AMD EPYC).", "search over the ions' shapes, conformers and spins, with the learned potential OrbMol-v2, 3 runs (15 to 19 atoms): 87 to 103 s each on 4 vCPUs (AMD EPYC, Intel Xeon).", "ωB97X-D3(BJ) relaxations of a cation, with its vibrations, and its single points in four functionals and with spin–orbit coupling, in PySCF, 2 runs (18 to 19 atoms): 2,452 to 2,918 s each on 8 vCPUs (AMD EPYC).", "ωB97X-D3(BJ) relaxations of an anion, with its vibrations, and its single points in four functionals and with spin–orbit coupling, in PySCF, 2 runs (18 to 19 atoms): 2,900 to 4,923 s each on 8 vCPUs (AMD EPYC).", "search over shapes, conformers and spins, with the learned potential OrbMol-v2 (18 atoms): 91 s on 4 vCPUs (AMD EPYC).", "ωB97X-D3(BJ) relaxations of a neutral species, with its vibrations, and its single points in four functionals and with spin–orbit coupling, and its ions at that structure, its Hartree–Fock orbitals and its dipole in small fields, in PySCF, 2 runs (1 to 15 atoms): 20 to 925 s each on 4 vCPUs (AMD EPYC).", "ωB97X-D3(BJ) relaxations of a cation, with its vibrations, and its single points in four functionals and with spin–orbit coupling, in PySCF, 2 runs (1 to 15 atoms): 14 to 662 s each on 4 vCPUs (AMD EPYC).", "ωB97X-D3(BJ) relaxations of an anion, with its vibrations, and its single points in four functionals and with spin–orbit coupling, in PySCF, 2 runs (1 to 15 atoms): 13 to 408 s each on 4 vCPUs (AMD EPYC).", "ωB97X-D3(BJ) relaxations of a neutral species, with its vibrations, and its single points in four functionals and with spin–orbit coupling, in PySCF (4 atoms): 409 s on 4 vCPUs (Intel Xeon)."]}